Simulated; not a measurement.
{"formula": "CsBiSnBr6", "space_group": "P312", "property": "orbital make-up of the electronic states", "method": {"name": "r²SCAN+rVV10, with Löwdin's projections of the states", "program": "our DFT code", "known_error": "In our tests on 61 crystals, our DFT code and VASP agreed within 0.05 eV on a centre and 1 point on a share nine times in ten, but another choice of orbitals often changes a share by 10 to 60% of itself, and typically moves a centre by 0.1 eV, or by 0.3 for an early metal's d and 0.7 for a metal's p."}, "notes": ["Our DFT code projects the states on free atoms' orbitals, made orthogonal by Löwdin's method, and our own script averages over energy, so counts and shares are approximate.", "A shell's centre is the mean energy of the middle 80% of its filled states, over all its element's atoms, and its marks are the means around their 10% and 90% points. Its count includes its share of the bonds, so a formally empty shell has one too.", "Energies are from the valence-band top, and states are counted down to −17 eV. A shell may have gaps between its marks, so its centre is a mean and needn't be a level. Weight in a distant band can pull a mark far out, and the centre too.", "The shares of the highest filled and the lowest empty state are means over any states that are degenerate with them. Those within 0.3 eV can differ, since a flatter band nearby can outweigh that state.", "The rest of the states lies in shells that aren't named, such as most elements' outer s, or in no orbital, as between the atoms. Most metals' empty p shells aren't projected on, so their neighbours' counts and shares take in part of that weight.", "The empty d shell of Cs isn't projected on, so the other atoms' shares take in part of that weight.", "These states are calculated without spin–orbit coupling, which would split Bi 6p, Br 4p, Cs 5p and Sn 5p.", "The remaining notes are on the crystal's structure and ground state.", "Without spin–orbit coupling, the gap in r²SCAN+rVV10 of a compound of Pb, Bi or Po can be far wider than the real one, as it is in PbTe and Bi₂Te₃.", "With spin–orbit coupling a gap in r²SCAN+rVV10 is usually too narrow, so it needn't be nearer the real one than the gap without."], "values": {"filled_shells": {"Cs 5p": {"electrons_per_atom": 6.0, "centre_eV": -7.35, "lower_mark_eV": -7.4, "upper_mark_eV": -7.2}, "Bi 6s": {"electrons_per_atom": 2.0, "centre_eV": -9.95, "lower_mark_eV": -13.1, "upper_mark_eV": -3.4}, "Bi 6p": {"electrons_per_atom": 2.0, "centre_eV": null, "lower_mark_eV": null, "upper_mark_eV": -3.2}, "Sn 5s": {"electrons_per_atom": 2.0, "centre_eV": -4.68, "lower_mark_eV": -6.8, "upper_mark_eV": -0.1}, "Sn 5p": {"electrons_per_atom": 1.4, "centre_eV": null, "lower_mark_eV": null, "upper_mark_eV": -2.3}, "Br 4p": {"electrons_per_atom": 5.4, "centre_eV": -2.06, "lower_mark_eV": -3.8, "upper_mark_eV": -1.1}}, "shares_within_0.3_eV_of_the_valence_band_top_percent": {"Br 4p": 69, "Sn 5s": 29, "the rest": 2}, "shares_within_0.3_eV_of_the_conduction_band_bottom_percent": {"Bi 6p": 50, "Br 4p": 20, "Sn 5p": 18, "the rest": 12}, "shares_of_the_highest_filled_state_percent": {"Br 4p": 70, "Sn 5s": 28, "the rest": 1}, "shares_of_the_lowest_empty_state_percent": {"Bi 6p": 39, "Sn 5p": 27, "Br 4p": 13, "the rest": 20}}, "structure": {"cell": {"a": 7.597, "c": 7.475}, "sites": [["Cs", "1a", 0, 0, 0], ["Bi", "1d", "1/3", "2/3", 0.5], ["Sn", "1f", "2/3", "1/3", 0.5], ["Br", "6l", 0.0106, 0.3907, 0.2685]], "relaxed_in": "r²SCAN+rVV10", "starting_structure": "a calculated one from the Alexandria database"}, "ground_state": {"method": "r²SCAN+rVV10", "program": "our DFT code", "energy_above_hull_meV_per_atom": 58, "magnetic_order": "none"}, "notes_on_the_results": {"notes": ["Part of Bi 6p lies far down, among the s bands, which pull its lower mark down to −13.0 eV, and can pull its centre too, which comes out at −4.47 eV, so neither is given as a value.", "Part of Sn 5p lies far down, among the s bands, which pull its lower mark down to −14.4 eV, and can pull its centre too, which comes out at −4.09 eV, so neither is given as a value.", "The highest energy at which Cs 5p holds most of the states is −7.30 eV, and the next band begins 1.05 eV above that."]}, "run_times": {"this_property": ["Our DFT code, r²SCAN+rVV10 single point with density of states (9 atoms, 4×4×4 k-mesh, 648-point k-mesh for the density of states): 36 s on 16 vCPUs (Intel Xeon)."]}}